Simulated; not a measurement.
{"formula": "Ba3CaSi2", "space_group": "Ibam", "property": "self-trapping of a carrier as a small polaron", "of": {"carrier": "hole"}, "method": {"name": "r²SCAN supercell at one k-point, searched from several distortions in PBEsol, with the carrier's self-interaction avoided by taking its energy from an orbital of the distorted, neutral cell and its forces from a run with a twentieth of it", "program": "VASP 6.6.1, with our DFT code for the permittivities", "known_error": "In 34 cases in oxides and halides, of which only three were free holes, it agreed with measurement on whether a carrier traps itself."}, "notes": ["The supercell has 48 atoms, and its images lie 10.6 Å apart. In that cell, at one mean-value k-point, away from Γ, VASP relaxed three starting distortions with PBEsol, in which none bound the hole, and then the likeliest of them with r²SCAN. In r²SCAN, at that k-point, the undistorted cell's highest filled orbital is 57% on Si and 41% on Ba, counting only what lies within spheres about the atoms.", "A starting distortion around a single atom was calculated for Si and Ba, and for no other element."], "caution": "The crystal's structure or ground state is in some doubt; see the notes after the results.", "values": {"trapping_energy_eV": 0.0}, "structure": {"cell": {"a": 7.693, "b": 16.066, "c": 7.276}, "sites": [["Ba", "4a", 0, 0, 0.25], ["Ba", "8j", 0.204, 0.313, 0], ["Ca", "4b", 0.5, 0, 0.25], ["Si", "8j", 0.2225, 0.6131, 0]], "relaxed_in": "r²SCAN", "starting_structure": "a calculated one from the Alexandria database"}, "ground_state": {"method": "r²SCAN", "program": "our DFT code", "energy_above_hull_meV_per_atom": 44, "magnetic_order": "none"}, "notes_on_the_results": {"notes": ["No self-trapped hole was found. From the likeliest starting structure it spread too far to count as localised in both functionals, even when the forces that it exerts on the atoms were artificially increased. So the trapping energy is given as 0. A large polaron, wider than the cell, isn't ruled out.", "The remaining notes are on the crystal's structure and ground state.", "In r²SCAN, a gap as narrow as this crystal's is often half the real one, or less."]}, "run_times": {"this_property": ["Our DFT code, r²SCAN single point, 2 runs (12 atoms): 5 s (24 k-points) and 9 s (96 k-points) on 4 vCPUs (AMD EPYC).", "Our DFT code, r²SCAN DFPT permittivity and Born charges with their ground state (12 atoms, 16 k-points): 2.3 min on 16 vCPUs (AMD EPYC).", "Our DFT code, r²SCAN DFPT Γ-point phonons with their ground state (12 atoms, 16 k-points): 9.3 min on 16 vCPUs (Intel Xeon).", "pydefect, finite-size charge corrections: 3 s on 4 vCPUs (AMD EPYC)."]}}